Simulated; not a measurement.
{"formula": "NiPtS4", "space_group": "P2/m", "property": "phonon spectrum", "method": {"name": "harmonic phonons by finite displacements in r²SCAN+rVV10", "program": "The DFT code for the forces and phonopy 4.13 for the interpolation, with our own scripts for the force constants and sums", "known_error": "In our tests on crystals that r²SCAN makes metals without moments, the entropy at 298 K was typically 2% from the measured one and at worst 13% too low (13 crystals), the highest optical frequency at Γ, without any longitudinal shift, typically 4% and at worst 14% (14), and the zone's boundary wasn't tested."}, "notes": ["The force constants are from frozen waves at 8 distinct wavevectors, on a superlattice that is at least 6 Å across. The softest waves were calculated again with more k-points.", "The electrons are smeared by 0.15 eV, which weakens any anomaly that comes from the Fermi surface.", "The sums over the modes are given whether or not the crystal survives to each temperature, and leave out anharmonicity, thermal expansion and the electrons' part.", "The k-points can move a metal's low modes far: in our tests a denser mesh raised one by half in one metal, and made a large imaginary one real in another.", "An instability that the Fermi surface causes between the calculated wavevectors could be missed, as could a weak one to a uniform strain.", "The Debye temperature is that of a Debye spectrum with the same mean frequency, and can lie far from the usual one, which rests on the sound waves.", "The dispersion's lines are in the reciprocal axes of the conventional cell, and run from Γ up to the wave that doubles the primitive cell. A point with * is interpolated, which is least sure for the lowest branches, and can make a real mode imaginary. On a superlattice under 10 Å across, a low mode with * can be off by half or more, as one was in our test of HfVGe.", "Wavevectors q are in the reciprocal axes of the conventional cell.", "The values leave out spin–orbit coupling."], "caution": "Some of these results are doubtful; see the notes after them.", "structure": {"cell": {"a": 5.929, "b": 3.426, "c": 5.8, "beta": 108.96}, "sites": [["Ni", "1a", 0, 0, 0], ["Pt", "1e", 0.5, 0.5, 0], ["S", "2m", 0.2484, 0, 0.7742], ["S", "2n", 0.2226, 0.5, 0.2168]], "relaxed_in": "r²SCAN+rVV10", "starting_structure": "a calculated one from the Alexandria database"}, "values": {"has_imaginary_modes": false, "highest_frequency_cm-1": 374, "optical_frequencies_at_gamma_cm-1": [127, 149, 233, 248, 250, 298, 306, 317, 318, 327, 335, 337, 344, 364, 370], "frequencies_at_zone_boundary_cm-1": {"q = (0, 0, 1/2)": [20, 23, 48, 137, 147, 232, 249, 256, 299, 306, 313, 313, 321, 338, 342, 344, 358, 374], "q = (1/2, 0, 1/2)": [53, 81, 83, 108, 127, 169, 268, 296, 304, 309, 322, 323, 324, 327, 329, 337, 355, 367], "q = (1/2, 0, 0)": [58, 69, 82, 105, 129, 172, 268, 292, 302, 311, 320, 328, 328, 330, 333, 336, 355, 370], "q = (0, 1/2, 1/2)": [94, 127, 149, 183, 206, 208, 261, 278, 295, 307, 310, 312, 318, 323, 342, 342, 344, 370], "q = (0, 1/2, 0)": [95, 138, 148, 184, 199, 212, 261, 282, 297, 297, 313, 315, 319, 328, 330, 331, 343, 368], "q = (1/2, 1/2, 1/2)": [103, 114, 147, 166, 234, 234, 238, 241, 294, 295, 306, 319, 325, 327, 340, 342, 362, 373], "q = (1/2, 1/2, 0)": [104, 114, 155, 171, 230, 234, 239, 240, 297, 300, 306, 313, 318, 323, 333, 349, 366, 370]}, "dispersion_cm-1": {"(ζ, 0, 0)": {"ζ = 0": [0, 0, 0, 127, 149, 233, 248, 250, 298, 305, 317, 318, 327, 335, 337, 344, 364, 370], "ζ = 1/8*": [6, 25, 40, 121, 144, 224, 251, 260, 298, 306, 319, 319, 326, 335, 336, 343, 365, 368], "ζ = 1/4*": [20, 48, 78, 107, 132, 207, 259, 275, 298, 308, 323, 323, 324, 333, 334, 341, 364, 368], "ζ = 3/8*": [40, 70, 87, 111, 116, 186, 266, 288, 299, 310, 321, 326, 330, 330, 331, 339, 358, 370], "ζ = 1/2": [58, 69, 82, 105, 129, 172, 268, 292, 302, 311, 320, 328, 328, 330, 333, 336, 355, 370]}, "(0, ζ, 0)": {"ζ = 0": [0, 0, 0, 127, 149, 233, 248, 250, 298, 305, 317, 318, 327, 335, 337, 344, 364, 370], "ζ = 1/8*": [26, 48, 72, 131, 166, 230, 252, 252, 299, 301, 311, 320, 332, 332, 341, 342, 360, 366], "ζ = 1/4*": [54, 93, 132, 139, 200, 220, 254, 258, 295, 302, 306, 322, 323, 333, 339, 347, 355, 356], "ζ = 3/8*": [81, 130, 142, 170, 207, 215, 261, 267, 292, 308, 309, 310, 326, 326, 335, 337, 347, 364], "ζ = 1/2": [95, 138, 148, 184, 199, 212, 261, 282, 297, 297, 313, 315, 319, 328, 330, 331, 343, 368]}, "(0, 0, ζ)": {"ζ = 0": [0, 0, 0, 127, 149, 233, 248, 250, 298, 305, 317, 318, 327, 335, 337, 344, 364, 370], "ζ = 1/8*": [8, 9, 19, 128, 149, 233, 248, 251, 298, 305, 317, 317, 327, 336, 337, 344, 363, 371], "ζ = 1/4*": [14, 16, 34, 132, 148, 233, 248, 253, 299, 306, 315, 316, 324, 338, 338, 344, 362, 372], "ζ = 3/8*": [18, 21, 45, 135, 147, 232, 249, 255, 299, 306, 314, 314, 322, 338, 341, 344, 359, 374], "ζ = 1/2": [20, 23, 48, 137, 147, 232, 249, 256, 299, 306, 313, 313, 321, 338, 342, 344, 358, 374]}}, "density_of_states": {"bin_width_cm-1": 20, "percent_of_modes": [0, 1, 2, 2, 4, 4, 5, 3, 3, 2, 4, 2, 5, 5, 7, 14, 19, 10, 6]}, "mean_frequency_cm-1": 257, "mean_frequency_by_element_cm-1": {"Ni": 258, "Pt": 152, "S": 283}, "debye_temperature_of_the_mean_frequency_K": 493, "widest_gap_cm-1": 0, "zero_point_energy_meV_per_atom": 47.8, "vibrational_free_energy_meV_per_atom": {"50 K": 48, "100 K": 46, "200 K": 34, "298 K": 14, "600 K": -89, "1000 K": -284}, "vibrational_entropy_J_per_K_mol_atoms": {"50 K": 1.8, "100 K": 6.0, "200 K": 15.9, "298 K": 24.0, "600 K": 40.2, "1000 K": 52.7}, "isochoric_heat_capacity_J_per_K_mol_atoms": {"50 K": 3.3, "100 K": 9.8, "200 K": 18.6, "298 K": 21.7, "600 K": 24.1, "1000 K": 24.6}, "isochoric_specific_heat_at_298_K_J_per_g_K": 0.341, "mean_on_site_force_constant_N_per_m": {"Ni": 264, "Pt": 357, "S": 162}, "rms_displacement_along_one_axis_at_298_K_Å": {"Ni": 0.081, "Pt": 0.076, "S": 0.089}, "rms_displacement_along_one_axis_at_0_K_Å": {"Ni": 0.039, "Pt": 0.029, "S": 0.047}, "rms_displacement_by_axis_at_298_K_Å": {"Ni": {"a": 0.068, "b": 0.068, "c": 0.101}, "Pt": {"a": 0.064, "b": 0.06, "c": 0.099}, "S": {"a": 0.082, "b": 0.079, "c": 0.104}}}, "ground_state": {"method": "r²SCAN+rVV10", "program": "dft", "energy_above_hull_meV_per_atom": 84, "magnetic_order": "none"}, "notes_on_the_results": {"notes": ["The zone's boundary is listed only where a wave doubles the cell. The softest mode there has 51% of its kinetic energy on Pt, 33% on S and 15% on Ni, and moves the atoms mostly along a.", "The spectrum has no gap wider than 6 cm⁻¹.", "The displacements are rough, since they rest on long waves that slide layers, chains or molecules past one another.", "It's calculated as a metal, without LO–TO splitting, so if the real crystal has a gap, the top of each band of modes may be too low.", "The remaining notes are on the crystal's structure and ground state.", "The ground state's bands, in r²SCAN+rVV10, touch or overlap only slightly, and that functional can close a real gap."]}, "run_times": {"this_property": ["r²SCAN+rVV10 single point, 68 runs: from 8 s (6 atoms, 960 k-points) to 57 s (12 atoms, 960 k-points) on 16 vCPUs, summing to 26 min.", "phonopy, phonon spectrum and thermal properties from given force constants (6 atoms): 2 s on 4 vCPUs (AMD EPYC).", "phonopy, phonon density of states from given force constants (6 atoms): 2 s on 4 vCPUs (AMD EPYC).", "phonopy, phonon dispersion from given force constants (6 atoms): 1 s on 4 vCPUs (AMD EPYC).", "Together these used 6.8 vCPU-hours."]}}